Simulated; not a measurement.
{"formula": "Cu2O", "space_group": "Fd-3m", "property": "surface energy and band edges", "of": {"face": "(1 1 1)", "termination": "half a plane of Cu, with O at 1.81 Å beneath it as cut"}, "method": {"name": "r²SCAN on a slab, with HSE06 for the band edges that are marked so", "program": "dft", "known_error": "In our tests on ten faces, ionisation energies were on average 0.4 eV off in HSE06 and 0.8 in r²SCAN, and up to 1.1 and 1.7 too low (MgO), and seven faces' affinities 0.3 and 0.4 eV off on average, and up to 0.9 and 1.2; the surface energy is untested."}, "notes": ["The band edges are the crystal's own, and leave out the face's states in the gap.", "The cut leaves half of one plane on each side, and a face that ends in a whole plane can have very different values.", "The cut breaks 3.3 Cu–O (1.81 Å) bonds per nm², for the two new faces together.", "The slab is bare and stoichiometric. A learned potential (PET-OMat) chose its cut and starting positions, from which r²SCAN relaxed it, with its middle held. A reconstruction may have been missed.", "The remaining notes are on the crystal's structure and ground state.", "r²SCAN binds monovalent Cu in oxides too weakly against divalent Cu and the metal, by about 0.1 eV for each Cu atom in our test against measurement. So it makes Cu₂O unstable against CuO and Cu, though the real one is stable.", "r²SCAN puts Cu's and Ag's filled d levels too high, so such a compound's gap is typically 0.8 to 1.5 eV too narrow, and can close."], "caution": "Some of these results are doubtful; see the notes after them.", "structure": {"origin_choice": 2, "cell": {"a": 8.374}, "sites": [["Cu", "16c", 0, 0, 0], ["O", "8a", 0.125, 0.125, 0.125]], "relaxed_in": "r²SCAN", "starting_structure": "a calculated one from the Open Quantum Materials Database", "slab": {"atoms": 60, "thickness_A": 24.2, "surface_cell": {"a": 5.92, "b": 10.26, "gamma": 90.0}}}, "values": {"surface_energy_J_per_m2": 0.63, "ionisation_energy_eV": 4.75, "electron_affinity_eV": 3.48, "ionisation_energy_hse06_eV": 5.18, "electron_affinity_hse06_eV": 2.53, "gap_at_face_eV": 0.29, "filled_surface_states_above_valence_top_eV": 0.39, "empty_surface_states_below_conduction_bottom_eV": 0.6, "tensile_surface_stress_averaged_over_directions_N_per_m": 0.0, "outer_atoms_move_out_from_slab_middle_A": {"Cu": -1.28}}, "measured": ["Measured on Cu2O (Pn-3m): electron affinity 3.1 eV (approximate value).", "Measured on Cu2O (cuprite, Pn-3m): electron affinity 3.1 eV (300 K, approximate).", "Measured on Cu2O (Pn-3m): ionisation energy 5.78 eV ((111) face, 90 K, 6 eV laser photoemission)."], "ground_state": {"method": "r²SCAN", "program": "dft", "energy_above_hull_meV_per_atom": 241, "magnetic_order": "none"}, "notes_on_the_results": {"notes": ["Relaxing moves O atoms by up to 1.4 Å, so the values are of a face that has rearranged, and may no longer end as it was cut.", "The remaining notes are on the crystal's structure and ground state.", "Another structure of this formula, a measured one (COD 9007497) in space group Pn-3m, lies 215 meV per atom below the crystal."]}, "run_times": {"this_property": ["The learned potential PET-OMat, first guess at the structure, which DFT may not use (6 atoms): 12 s on 4 vCPUs (AMD EPYC).", "The learned potential PET-OMat, screening and relaxations of candidate slabs, 2 runs (at most 128 atoms): 1.9 min (1 face) and 6.2 min (7 faces) on 16 vCPUs (AMD EPYC).", "r²SCAN single point, 7 runs: from 23 s (36 atoms, 15 k-points, cell with vacuum) to 11 min (108 atoms, 24 k-points, cell with vacuum) on 16 vCPUs (AMD EPYC), summing to 35 min.", "r²SCAN single point, 3 runs: from 15 s (12 atoms, 52 k-points) to 52 s (36 atoms, 6 k-points, cell with vacuum) on 4 vCPUs (AMD EPYC), summing to 83 s.", "r²SCAN relaxation in a fixed cell, 5 runs (cell with vacuum): from 28 s (36 atoms, 6 k-points, 6 steps) to 18 min (108 atoms, 12 k-points, 10 steps) on 16 vCPUs (AMD EPYC), summing to 29 min.", "r²SCAN single point with band energies (60 atoms, 15 k-points, bands at 18 k-points, cell with vacuum): 79 s on 16 vCPUs (AMD EPYC).", "r²SCAN single point with band energies, 2 runs (6 atoms, bands at 1 k-point): 3 s (5×5×5 k-mesh) and 3 s (4×4×4 k-mesh) on 4 vCPUs (AMD EPYC).", "HSE06 single point (6 atoms, 5×5×5 k-mesh): 22 s on 16 vCPUs (AMD EPYC).", "HSE06 single point (36 atoms, 6 k-points, cell with vacuum): 24 min on 16 vCPUs (AMD EPYC).", "Together these used 26 vCPU-hours.", "These runs were for 2 cuts of its faces together."]}}